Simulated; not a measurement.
{"formula": "C32H24N2O8Rh2", "space_group": "C2/m", "property": "refractive index and optical absorption", "method": {"name": "r²SCAN+rVV10 by independent particles, moved to HSE06's gap, without excitons, local fields, phonons or spin–orbit coupling", "program": "dft", "known_error": "In our tests on 54 crystals with direct gaps over 1.2 eV, it missed the refractive index measured below the gap by 3% on average, while Abbe numbers were about a quarter too high, and absorption near the edge was often only half the measured."}, "notes": ["Local fields would lower the index and the absorption most for light polarised perpendicular to its chains.", "If this gap lies between the filled and the empty d levels of Rh, excitations within that shell can absorb light far below it.", "The onsets share the error of HSE06's gap. In our tests on 13 compounds of Ru, Rh or Os without moments, to which it gave under 2.3 eV, HSE06's gap was always wider than the measured one, by 0.35 eV on average.", "Coordinates of k are in the reciprocal axes of the conventional cell.", "The remaining notes are on the crystal's structure and ground state.", "In our tests on compounds of Rh, Ir, Pd, Pt or Au with oxygen or a halogen, the gap in r²SCAN+rVV10 was typically 30 to 50% narrower than HSE06's, which may itself be too wide."], "caution": "Some of these results are doubtful; see the notes after them.", "structure": {"cell": {"a": 16.871, "b": 9.508, "c": 11.968, "beta": 125.39}, "sites": [["N", "4g", 0, 0.1456, 0], ["H", "4i", 0.0581, 0, 0.2996], ["H", "4i", 0.3211, 0, 0.2232], ["H", "8j", 0.0321, 0.2257, 0.7679], ["H", "8j", 0.1197, 0.275, 0.4251], ["H", "8j", 0.1488, 0.133, 0.1434], ["H", "8j", 0.1607, 0.2741, 0.6597], ["H", "8j", 0.2104, 0.2248, 0.8835], ["Rh", "4g", 0, 0.374, 0], ["C", "4i", 0.0203, 0, 0.754], ["C", "4i", 0.2207, 0, 0.8867], ["C", "4i", 0.3254, 0, 0.9423], ["C", "4i", 0.3378, 0, 0.3256], ["C", "4i", 0.3849, 0, 0.5905], ["C", "4i", 0.4194, 0, 0.7362], ["C", "8j", 0.0825, 0.0727, 0.0795], ["C", "8j", 0.0705, 0.127, 0.7898], ["C", "8j", 0.1286, 0.373, 0.4771], ["C", "8j", 0.1518, 0.3732, 0.6089], ["C", "8j", 0.1704, 0.1269, 0.8561], ["O", "8j", 0.0654, 0.3813, 0.2059], ["O", "8j", 0.134, 0.3811, 0.0379]], "relaxed_in": "r²SCAN+rVV10", "starting_structure": "a measured one from the Crystallography Open Database"}, "values": {"refractive_index_at_long_wavelengths": 1.78, "electronic_permittivity": 3.16, "refractive_index_at_589_nm": 1.86, "refractive_index_at_589_nm_by_polarisation": {"at 17° from c": 1.69, "at 53° from a": 1.77, "along b": 2.11}, "birefringence_at_long_wavelengths": 0.304, "birefringence_at_589_nm": 0.42, "abbe_number": 7.6, "onset_of_direct_absorption_at_1_per_μm_eV": 2.89, "onset_above_band_gap_eV": 0.0, "onset_of_direct_absorption_at_10_per_μm_eV": 2.89, "direct_absorption_at_589_nm_per_μm": 0, "efficiency_of_an_ideal_solar_cell_0.5_μm_thick_by_direct_absorption_percent": 5.2}, "ground_state": {"method": "r²SCAN+rVV10", "program": "dft", "energy_above_hull_meV_per_atom": 210, "magnetic_order": "none"}, "notes_on_the_results": {"notes": ["Every transition is moved up by 1.22 eV, which makes the least direct gap 2.89 eV, as in HSE06. That is also its band gap, to within 0.02 eV.", "The transition across r²SCAN+rVV10's least direct gap, at the zone-boundary point k = (1, 0, 0), is weak: its Kane energy 2|p|²/m is 0.77 eV, as a mean over polarisations. The first transition at that point whose mean Kane energy is 1 eV or more lies 1.96 eV higher. But absorption is strong just above that gap, so the transition across the least direct gap doesn't describe the edge.", "Some polarisation reaches 1 per μm at 2.89 eV, and each has done so by 3.78 eV. But they don't all reach it at once until 4.54 eV.", "Up to 10 eV, the mean ε₂, smoothed by 0.1 eV, has 6 peaks, of which the lowest in energy and the most prominent are 0.34 at 3.8 eV, 3.1 at 4.7 eV, 5.8 at 5.8 eV and 6.5 at 6.8 eV.", "Sunlight (AM1.5G) offers 2.5 mA/cm² above the band gap of 2.88 eV, of which a film 500 nm thick on a mirror, with no reflection at its front, absorbs 2.2. With only the radiative loss of a perfect absorber with that gap, a film's efficiency would be 5.2%.", "Spin–orbit coupling, which is left out, narrows the band gap by 0.06 eV, and may move the onsets by as much.", "The remaining notes are on the crystal's structure and ground state.", "Its volume ends 6% smaller than in the measured structure from which it began. The calculation leaves out thermal and zero-point expansion."]}, "run_times": {"this_property": ["HSE06 single point with band energies (68 atoms, 16 k-points, bands at 4 k-points): 49 s on 32 vCPUs (AMD EPYC).", "r²SCAN+rVV10 single point with independent-particle optics (68 atoms, 3×3×3 k-mesh, 311 bands, k·p interpolation between the k-points): 55 s on 16 vCPUs (AMD EPYC).", "r²SCAN+rVV10 single point with independent-particle optics (68 atoms, 3×3×3 k-mesh, 1 k-point for the optics, 101 empty bands): 41 s on 16 vCPUs (AMD EPYC).", "Together these used 52 vCPU-minutes."]}}